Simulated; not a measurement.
{"formula": "Tl3CdMn2F9", "space_group": "P-3m1", "property": "refractive index and optical absorption", "method": {"name": "r²SCAN+U by independent particles, moved to HSE06's gap, without excitons, local fields, phonons or spin–orbit coupling", "program": "dft", "known_error": "We have no test on magnets, and in our tests on 54 other crystals with direct gaps over 1.2 eV, it missed the refractive index measured below the gap by 3% on average."}, "notes": ["In a magnet one shift for all transitions is crude, and those within an ion's own shell, which colour many such crystals, are missing. If p, d or f levels of Tl form a band edge, spin–orbit coupling mixes them, which can brighten a weak or forbidden transition, though not one that parity forbids.", "Spin–orbit coupling, which is left out, narrows the band gap by an estimated 0.17 eV, and may move the onsets by as much.", "The onsets share the error of HSE06's gap. In our tests on 44 magnetic insulators of 3d metals, HSE06 missed the measured gap, mostly an edge of absorption, by 0.7 eV on average, and was usually too wide.", "The remaining notes are on the crystal's structure and ground state.", "In our tests on five chlorides and bromides, the gap in r²SCAN with a U was up to 1.5 eV too narrow. We have tested no fluoride, whose gap may be several eV too narrow.", "With spin–orbit coupling a gap in r²SCAN+U is usually too narrow, so it needn't be nearer the real one than the gap without.", "r²SCAN+U can choose the wrong magnetic order, or give one to a crystal that really has none."], "caution": "The crystal's structure or ground state is in some doubt; see the notes after the results.", "values": {"refractive_index_at_long_wavelengths": 1.77, "electronic_permittivity": 3.14, "refractive_index_at_589_nm": 1.8, "birefringence_at_long_wavelengths": 0.001, "birefringence_at_589_nm": 0.001, "abbe_number": 33, "onset_of_direct_absorption_at_1_per_μm_eV": 4.26, "onset_above_band_gap_eV": 0.33, "onset_of_direct_absorption_at_10_per_μm_eV": 5.67, "direct_absorption_at_589_nm_per_μm": 0, "efficiency_of_an_ideal_solar_cell_0.5_μm_thick_by_direct_absorption_percent": 0.0}, "structure": {"cell": {"a": 6.072, "c": 7.444}, "sites": [["Tl", "1a", 0, 0, 0], ["Tl", "2d", "1/3", "2/3", 0.3347], ["Cd", "1b", 0, 0, 0.5], ["Mn", "2d", "1/3", "2/3", 0.8407], ["F", "3e", 0.5, 0, 0], ["F", "6i", 0.1713, 0.8287, 0.674]], "relaxed_in": "r²SCAN+U (U = 1.7 eV on Mn)", "starting_structure": "a calculated one from the Alexandria database"}, "ground_state": {"method": "r²SCAN+U", "program": "dft", "energy_above_hull_meV_per_atom": 0, "magnetic_order": "antiferromagnetic"}, "notes_on_the_results": {"notes": ["Every transition is moved up by 0.97 eV, which makes the least direct gap 3.93 eV, as in HSE06. That is also its band gap.", "The transition across r²SCAN+U's least direct gap, at L, is weak: its Kane energy 2|p|²/m is 0.01 eV, as a mean over polarisations (0.02 across c and 0.00 along c). The first transition at that point whose mean Kane energy is 1 eV or more lies 1.69 eV higher.", "Direct absorption that is under 1 per μm, but can still matter in a thick piece, begins at the least direct gap of 3.93 eV.", "The polarisations' onsets lie close together: their spread, from where one reaches 1 per μm to where all do, is 0.07 eV.", "Up to 11 eV, the mean ε₂, smoothed by 0.1 eV, has peaks of 4.1 at 8.2 eV and 4.9 at 9.5 eV.", "The remaining notes are on the crystal's structure and ground state.", "In rougher runs, whose k-points may differ, another magnetic order lies only 1.5 meV per Mn above the one that is given, and has a gap in r²SCAN+U that is about 0.4 eV narrower."]}, "run_times": {"this_property": ["HSE06 single point with band energies (15 atoms, 36 k-points, bands at 3 k-points, spin-polarised): 91 s on 16 vCPUs (Intel Xeon).", "r²SCAN+U single point with independent-particle optics (15 atoms, 144 k-points, 136 bands, k·p interpolation between the k-points, spin-polarised): 3.2 min on 4 vCPUs (Intel Xeon).", "r²SCAN+U single point with independent-particle optics (15 atoms, 144 k-points, 1 k-point for the optics, 36 empty bands, spin-polarised): 1.9 min on 4 vCPUs (Intel Xeon).", "Together these used 45 vCPU-minutes."]}}